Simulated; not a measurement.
{"formula": "Fe4Rh2GaSi", "space_group": "P-4m2", "property": "magnetic moments under pressure", "method": {"name": "r²SCAN, from cells of slightly less and more volume with the shape and atoms relaxed, at 0 K", "program": "dft", "known_error": "In our tests of r²SCAN on three strongly magnetic metals, the net moment's fall with pressure was within 12% of the measured one in two of them, but three times too small in YFe₂, and in 29 crystals whose d ln m/d ln V was 1 or more, another meta-GGA found no magnetic order in half, and typically differed by a factor of two in the rest."}, "notes": ["The remaining notes are on the crystal's structure and ground state.", "r²SCAN puts the magnetic metals Cr, Fe and Co too low in energy beside many of their compounds, so one that has been made can seem unstable, most of all where that element is among its competing phases.", "r²SCAN can give a metal moments that are too large, or that the real one lacks, and can choose the wrong order."], "values": {"log_moment_slope_with_log_volume": 1.02, "hydrostatic_bulk_modulus_GPa": 189}, "structure": {"cell": {"a": 4.119, "c": 5.832}, "sites": [["Fe", "1a", 0, 0, 0], ["Fe", "1c", 0.5, 0.5, 0.5], ["Fe", "2g", 0, 0.5, 0.2555], ["Rh", "2g", 0, 0.5, 0.7413], ["Ga", "1b", 0.5, 0.5, 0], ["Si", "1d", 0, 0, 0.5]], "relaxed_in": "r²SCAN", "starting_structure": "a calculated one from the Open Quantum Materials Database"}, "ground_state": {"method": "r²SCAN", "program": "dft", "energy_above_hull_meV_per_atom": 66, "magnetic_order": "ferromagnetic"}, "notes_on_the_results": {"notes": ["With 2% less and more volume (steps of 0.02 in ln V), and the shape and atoms relaxed, in the same magnetic order, the pressure changes by +3.97 and −3.59 GPa, which is a bulk modulus of 189 GPa. Each 1% of volume changes a by 0.35% and c by 0.30%.", "The integral of the spin density's size, which is 1.51 μB per atom, changes by −2.06% when squeezed and by +2.02% when stretched, so d ln m/d ln V is 1.02. The net moment changes by −0.218 and +0.219 μB per formula unit."]}, "run_times": {"this_property": ["r²SCAN relaxation in a fixed cell, 7 runs (8 atoms, 864 k-points, spin-polarised): from 13 s (2 steps) to 38 s (4 steps) on 16 vCPUs, summing to 2.2 min."]}}